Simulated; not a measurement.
{"formula": "CsIn(HPO4)2", "space_group": "P-1", "property": "elastic stiffness", "method": {"name": "r²SCAN, from the stresses under strains of about 1% with the atoms relaxed, at 0 K", "program": "dft", "known_error": "In our tests of r²SCAN on semiconductors and insulators without moments, the bulk modulus was typically 6% from the measured one (167 crystals), and the shear modulus 4%, mostly too high (57)."}, "notes": ["The constants are the independent ones, in Voigt's notation, with x along a and y in the plane of a and b.", "The first three moduli are a polycrystal's, as Hill's means of Reuss's and Voigt's bounds, and they give the sound speeds and the Debye temperature. The hydrostatic bulk modulus is a single crystal's, in the limit of zero pressure. The minimum conductivity is Cahill's estimate of what vibrations alone would carry in the same solid fully disordered, at high temperature, and isn't the crystal's.", "An elastically stable crystal can still have unstable vibrations.", "The remaining notes are on the crystal's structure and ground state.", "The gap in r²SCAN is typically 20 to 30% too narrow, by our tests."], "structure": {"cell": {"a": 7.411, "b": 9.13, "c": 9.836, "alpha": 65.46, "beta": 70.35, "gamma": 69.65}, "sites": [["Cs", "1a", 0, 0, 0], ["Cs", "2i", 0.1313, 0.1674, 0.5301], ["In", "1h", 0.5, 0.5, 0.5], ["In", "2i", 0.2982, 0.2834, 0.0501], ["H", "2i", 0.1155, 0.7299, 0.7438], ["H", "2i", 0.2292, 0.5443, 0.2814], ["H", "2i", 0.4339, 0.958, 0.7728], ["P", "2i", 0.0453, 0.4479, 0.7752], ["P", "2i", 0.409, 0.8796, 0.2331], ["P", "2i", 0.4092, 0.6546, 0.7833], ["O", "2i", 0.0559, 0.3772, 0.2144], ["O", "2i", 0.0974, 0.3195, 0.9238], ["O", "2i", 0.1034, 0.6194, 0.2549], ["O", "2i", 0.223, 0.7843, 0.7192], ["O", "2i", 0.2183, 0.4593, 0.6373], ["O", "2i", 0.2453, 0.0418, 0.2113], ["O", "2i", 0.3361, 0.5271, 0.9306], ["O", "2i", 0.3466, 0.748, 0.3854], ["O", "2i", 0.4039, 0.0784, 0.7574], ["O", "2i", 0.4471, 0.419, 0.3399], ["O", "2i", 0.4616, 0.8209, 0.0978], ["O", "2i", 0.4923, 0.2367, 0.1946]], "relaxed_in": "r²SCAN", "starting_structure": "a calculated one from the Open Quantum Materials Database"}, "values": {"bulk_modulus_GPa": 51.5, "shear_modulus_GPa": 26.0, "young_modulus_GPa": 66.8, "poisson_ratio": 0.28, "elastically_stable": true, "elastic_constants_GPa": {"C11": 74.6, "C12": 31.5, "C13": 29.5, "C22": 109, "C23": 41.1, "C33": 88.6, "C44": 30.1, "C55": 22.2, "C66": 26.8, "C14": 2.6, "C15": 1.6, "C16": 3.3, "C24": -14.0, "C25": 0.8, "C26": 6.6, "C34": -6.3, "C35": 3.3, "C36": -0.7, "C45": -2.3, "C46": 1.5, "C56": 4.9}, "density_g_per_cm3": 3.96, "hydrostatic_bulk_modulus_GPa": 50.1, "bulk_modulus_bounds_GPa": [50.1, 52.9], "shear_modulus_bounds_GPa": [24.9, 27.1], "universal_anisotropy_index": 0.52, "bulk_over_shear_modulus": 1.98, "young_moduli_along_x_y_z_GPa": [59.4, 77.5, 67.2], "linear_compressibilities_along_x_y_z_per_TPa": [8.92, 4.7, 6.35], "longitudinal_sound_speed_km_per_s": 4.66, "transverse_sound_speed_km_per_s": 2.56, "mean_sound_speed_km_per_s": 2.86, "debye_temperature_K": 360, "minimum_lattice_thermal_conductivity_W_per_m_K": 0.98}, "ground_state": {"method": "r²SCAN", "program": "dft", "energy_above_hull_meV_per_atom": 0, "magnetic_order": "none"}, "run_times": {"this_property": ["r²SCAN relaxation in a fixed cell for the elastic constants, 13 runs (42 atoms, 36 k-points): from 28 s (4 steps) to 59 s (6 steps) on 16 vCPUs, summing to 9.6 min."]}}